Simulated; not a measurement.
{"formula": "Ca4Au3Sn", "space_group": "Pmm2", "property": "Mössbauer parameters", "of": {"nucleus": "119Sn"}, "method": {"name": "r²SCAN", "program": "dft", "known_error": "In our tests its isomer shifts missed 27 measured ones by 0.12 mm/s on average, and its splittings were typically a quarter off, and too large for tin(II)."}, "notes": ["The parameters are for atoms at rest. Velocities are for the γ ray of 23.87 keV. The splitting has the sign of eQVzz, for the excited level's tabulated quadrupole moment Q of −132 mb (Stone, IAEA, INDC(NDS)-0833, 2021).", "The isomer shift is against CaSnO₃ or SnO₂, from the density at the nucleus by a straight line that is fitted to the measured shifts of 27 sites. How well it ranks similar crystals hasn't been tested.", "Spin–orbit coupling is left out, which can move the gradients at and beside Au and Sn. In our tests it moved some heavy elements' by next to nothing, and Bi's in Bi₂Se₃ by over half."], "caution": "The crystal's structure or ground state is in some doubt; see the notes after the results.", "structure": {"cell": {"a": 3.98, "b": 4.687, "c": 11.258}, "sites": [["Ca", "1a", 0, 0, 0], ["Ca", "1b", 0, 0.5, 0.2931], ["Ca", "1c", 0.5, 0, 0.5016], ["Ca", "1d", 0.5, 0.5, 0.7772], ["Au", "1a", 0, 0, 0.7187], ["Au", "1b", 0, 0.5, 0.5666], ["Au", "1c", 0.5, 0, 0.2268], ["Sn", "1d", 0.5, 0.5, 0.0656]], "relaxed_in": "r²SCAN", "starting_structure": "a calculated one from the Alexandria database"}, "values": {"sites": {"Sn": {"isomer_shift_mm_per_s": 2.03, "quadrupole_splitting_mm_per_s": -1.11, "Vzz_1e21_V_per_m2": 13.1, "asymmetry": 0.39, "Vzz_axis": "along a"}}}, "ground_state": {"method": "r²SCAN", "program": "dft", "energy_above_hull_meV_per_atom": 38, "magnetic_order": "none"}, "notes_on_the_results": {"notes": ["By Löwdin's projections, Sn's valence shell holds 1.49 s and 3.41 p electrons, of which the p orbital along the axis of Vzz holds 1.00 electrons, and the two across it 1.20 each on average. These counts move charge from anions to cations, so they compare only between sites with like neighbours, and to about 0.03 electron. In our tests such counts followed large changes of a gradient, but not always those of about 10%. In a few test crystals an s electron was worth about +3.6 mm/s of shift, and a p electron −0.4.", "The remaining notes are on the crystal's structure and ground state.", "Another structure of this formula, one from Alexandria in space group R-3m, lies 16 meV per atom below the crystal."]}, "run_times": {"this_property": ["r²SCAN single point with electric field gradients, 2 runs (8 atoms): 19 s (880 k-points) and 35 s (1,950 k-points) on 16 vCPUs (AMD EPYC).", "r²SCAN single point (8 atoms, 432 k-points): 49 s on 4 vCPUs (AMD EPYC).", "Together these used 18 vCPU-minutes."]}}